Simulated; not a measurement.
{"property": "binding of a point defect to a dislocation", "host": "BAs", "host_structure": "zinc-blende", "dislocation": "90° Shockley partial", "burgers_vector": "1/6⟨112⟩, 1.95 Å long", "line": "⟨110⟩", "glide_plane": "{111}", "core": "B core", "form": "glide set, with the double-period reconstruction", "defect": "Cd in place of B", "series": ["Substitutes for B, and its vacancy, at the 90° Shockley partial (B core; double period) in BAs, by defect", "Cd in place of B at the dislocations of BAs, by dislocation"], "definition": "The defect's energy in the perfect crystal less that at its best place found at the core, each over the same cell without it, so that a positive value means attraction. The defect is defined by the atoms added and removed, and may take any shape. The main value has the Fermi level at the middle of each method's own gap, and on each side the charge that HSE06 makes stable there, among those found. The cores' own bands keep their filling.", "cell": "A periodic cell of 576 atoms, 13.5 Å long along the line, has two straight dislocations of opposite sign, joined by a ribbon of intrinsic stacking fault. Each lies 17 Å from the nearest other, and the cell was strained to cancel its mean stress, except along the line. The two cores are chemically unlike, and can carry opposite charges, which shifts each one's electrostatic potential. One dislocation takes the defect.", "method": "Plane-wave PAW DFT in our DFT code, at 0 K, with no vibrations or spin–orbit coupling. Every run has a cutoff of 330 eV (the middle of its fade, and below the program's default for many elements), with our DFT code's larger frozen core for As, and Gaussian smearing of 0.01 eV. r²SCAN relaxed the structures, at its own lattice. The values in HSE06 and a dielectric-dependent r²SCAN hybrid (10.7% exact exchange, which is 1/ε∞ in r²SCAN) are single points on those. Each supercell's energy follows our DFT code's search for lower electronic states, magnetic ones included. The reference is a perfect supercell of 576 atoms with the same length along the line. Forces are under 0.02 eV/Å, at the k-point (¼, ¼, ¼). Charged cells have Kumagai and Oba's correction, with r²SCAN's static permittivity (a mean of 9.4), and the two cells are aligned by the potential at the atoms farthest from the cores. A charge counts only where our own test finds its carriers bound to the defect, and not spread through the cell or along a core. A carrier that only a hybrid's own relaxation would trap is missed.", "search": "At the core the learned potential PET-MAD made 66 relaxations, from unlike sites and from random leaps. At each charge of the main search another learned potential relaxed 46 starts. DFT relaxed 16 structures: the lowest of those and some sites picked for their strain or bonding, and at other charges its own lowest and some with a bond opened. The perfect crystal was searched likewise, with 7 in DFT.", "known_errors": "This kind of calculation missed its small check against measurements. In Si, r²SCAN binds neutral O 44% and neutral B 90% more strongly than measured, and neutral Au 53% more weakly, though measurements average over sites. A weaker check of sites, mostly against images of nitride alloys, passed with 9 of 10: in eight cases in GaN, AlN and diamond (four from one experiment) r²SCAN puts the solute on the observed side of the core, as its size alone would, and in GaN it picks the dislocation that gathers more Al, but not the one that gathers more Mg. Binding energies in other hosts, and the charge levels, are unchecked. In 15 repeats, a cell with 1.8 times the atoms changed r²SCAN's binding by 0.025 eV (3%) on average, and by up to 0.08 eV (20%) for a charged dopant in GaAs. In 5, a longer line changed it by 0.016 eV (1%) on average. In 29 random cases, two searches from different seeds, one twice as wide and neither with exchanges of atoms, gave main values within 0.05 eV in 25. For a vacancy and an interstitial in SiC they differed by 0.6 and 0.7 eV (19 and 66%). In 6 cases the energy at some charge differed by over 0.1 eV, so the other charges and the levels are less sure. On 67 bindings in 14 semiconductors, r²SCAN in VASP differed by 0.024 eV (2%) on average, and at most by 0.18 eV (43%), for Cu in InP. That leaves out five in which VASP ended in another spin state, and those in which it gave no value. In 58 tests of r²SCAN, PBEsol and RPBE on small cells, these settings gave forces within 0.5% of those at 600 eV with the default cores.", "doubts": ["Some of these results are doubtful; see the notes after them."], "charge": {"at_the_core": 0, "in_the_perfect_crystal": -1}, "binding_energy_eV": {"r²SCAN": 1.24, "HSE06": 1.24, "dielectric-dependent r²SCAN hybrid": 1.23}, "agreement": "All find attraction. They span 0.01 eV, or 1% of their mean size.", "by_charge": {"+3": {"r²SCAN at the core": "leaves holes in a band", "r²SCAN in the perfect crystal": "leaves holes in a band"}, "+2": {"r²SCAN at the core": "leaves holes in a band", "r²SCAN in the perfect crystal": "leaves holes in a band"}, "+1": {"r²SCAN at the core": "4 As + 1 B at 2.42–2.88 Å, 0.0 μB", "r²SCAN in the perfect crystal": "4 As at 2.39–2.41 Å, 0.0 μB", "binding_eV": {"r²SCAN": 2.15, "HSE06": 2.46}}, "0": {"r²SCAN at the core": "4 As + 1 B at 2.43–3.03 Å, 1.0 μB", "r²SCAN in the perfect crystal": "4 As at 2.39–2.41 Å, 1.0 μB", "binding_eV": {"r²SCAN": 1.78, "HSE06": 1.91}}, "−1": {"r²SCAN at the core": "changes the other dislocation's bonds, probably by passing carriers to it", "r²SCAN in the perfect crystal": "4 As at 2.39 Å, 0.0 μB"}, "−2": {"r²SCAN at the core": "changes the other dislocation's bonds, probably by passing carriers to it", "r²SCAN in the perfect crystal": "not calculated"}}, "charge_levels": {"about": "Transitions between the charges that count, in eV above the perfect crystal's valence edge, so with no shallow, hydrogen-like ones. HSE06 has only the charges that r²SCAN makes stable, or nearly so, in or near its gap, at the core or in the crystal. The core's are given only within the window in which the clean core stays neutral, as judged by the clean array's bands and by opening a bond to trap two carriers.", "r²SCAN": {"crystal's_gap": 1.4, "in_the_perfect_crystal": {"0/−1": 0.16}, "window": [0.11, 0.54], "at_the_core": {"+1/0": 0.33}, "binding_eV_with_the_Fermi_level_at_the_window's_ends": [2.0, 1.4]}, "HSE06": {"crystal's_gap": 1.84, "in_the_perfect_crystal": {"0/−1": 0.25}, "window": [0.13, 0.98], "at_the_core": {"+1/0": 0.51}, "binding_eV_with_the_Fermi_level_at_the_window's_ends": [2.29, 1.18]}}, "structures_in_r²SCAN": {"about": "Of the main states. Atoms are given in Å from the guest, with z along the line, and at the core y normal to {111}. The crystal's nearest neighbours are 2.07 Å apart. A Löwdin charge depends on its basis, and suits only a comparison of the two places.", "clean_core": {"period_ang": 6.77, "in_6.77_ang_of_line": {"rings_of_3_4_5_or_7_atoms": {"5": 4, "7": 8}, "atoms_without_their_four_usual_neighbours": {"B bonded to 3 As and 1 B": 4}}, "shortest_and_longest_bonds_ang": {"B–As": [2.0, 2.22], "B–B": [1.79, 1.79]}, "least_and_greatest_bond_angle_deg": [91, 134]}, "at_the_core": {"ang_from_the_core's_middle": 2.6, "side": "away from the extra half-plane (stretched)", "clean_site's_Voronoi_volume_percent_over_the_crystal's": 7.9, "clean_site's_neighbours": {"As": 4}, "electron's_potential_energy_at_the_clean_site_over_the_far_atoms'_eV": 0.03, "nearest_atoms": "4 As + 1 B at 2.43–3.03 Å", "ang_off_its_site": 0.19, "host_atoms_that_moved_over_0.3_bonds": 0, "Lowdin_charge_e": 1.32, "moment_added_to_the_cell_muB": 1.0, "guest's_Hirshfeld_moment_muB": 0.09, "atoms": ["Cd 0.00 0.00 0.00", "As 1.28 -0.91 1.85", "As 1.24 -0.82 -1.94", "As -0.75 2.30 -0.46", "As -2.34 -0.82 0.03", "B 0.66 2.80 0.94", "B 0.19 -0.07 3.35", "B 0.18 -0.05 -3.52", "B 1.06 -2.90 -1.73", "B -2.03 -2.90 0.02", "B 1.08 -2.95 1.72", "B -3.20 -0.09 -1.70", "B 3.19 -0.12 -1.72", "B -3.17 -0.10 1.76", "B 2.32 2.78 0.27", "As 0.57 2.00 3.02", "B 3.23 -0.14 1.74"]}, "in_the_perfect_crystal": {"nearest_atoms": "4 As at 2.39 Å", "ang_off_its_site": 0.01, "host_atoms_that_moved_over_0.3_bonds": 0, "Lowdin_charge_e": 1.34, "moment_added_to_the_cell_muB": 0.0, "charge_correction_eV": 0.09, "atoms": ["Cd 0.00 0.00 0.00", "As 1.14 -0.81 1.94", "As 1.14 -0.81 -1.94", "As -2.25 -0.81 0.00", "As 0.01 2.39 0.00", "B 0.03 -0.02 -3.45", "B 0.03 -0.02 3.45", "B -3.01 -0.02 -1.72", "B -3.01 -0.02 1.72", "B -0.98 2.84 -1.72", "B -0.98 2.84 1.72", "B -2.01 -2.83 0.00", "B 2.00 2.84 0.00", "B 3.01 -0.02 -1.74", "B 1.02 -2.83 -1.74", "B 1.02 -2.83 1.75", "B 3.01 -0.02 1.75"]}}, "notes_on_the_results": {"doubts": ["In r²SCAN the clean cell would itself take up charge at that Fermi level, so the neutral line isn't the true reference there."]}, "run_times": ["r²SCAN relaxation of the host alone in the dipole's cell, with a search for lower electronic states, in our DFT code (576 atoms): 20 s on one H100.", "a search of a defect's sites and shapes, with the learned potential PET-MAD, 2 runs (576 atoms): 258 to 361 s each on 16 vCPUs (AMD EPYC).", "r²SCAN relaxation of the defect in the dipole's cell, with a search for lower electronic states, in our DFT code, 16 runs (576 atoms): 22 to 137 s each on one H100.", "relaxations with a learned potential, and not DFT, 11 runs (576 atoms): 3 to 10 s each on one shared H100.", "HSE06 single point of the defect in the dipole's cell, with a search for lower electronic states, in our DFT code, 2 runs (576 atoms): 37 to 44 s each on one H100.", "HSE06 single point of the host alone in the dipole's cell, with a search for lower electronic states, in our DFT code (576 atoms): 34 s on one H100.", "r²SCAN relaxation of carriers that the clean core traps, in the dipole's cell, with a search for lower electronic states, in our DFT code, 2 runs (576 atoms): 23 to 40 s each on one H100.", "dielectric-dependent r²SCAN hybrid single point of the defect in the dipole's cell, with a search for lower electronic states, in our DFT code (576 atoms): 47 s on one H100.", "dielectric-dependent r²SCAN hybrid single point of the host alone in the dipole's cell, with a search for lower electronic states, in our DFT code (576 atoms): 42 s on one H100.", "r²SCAN relaxation of the host alone in the perfect supercell, with a search for lower electronic states, in our DFT code (576 atoms): 20 s on one H100.", "r²SCAN relaxation of the defect in the perfect supercell, with a search for lower electronic states, in our DFT code, 7 runs (576 atoms): 20 to 45 s each on one H100.", "HSE06 single point of the defect in the perfect supercell, with a search for lower electronic states, in our DFT code, 3 runs (576 atoms): 38 to 77 s each on one H100.", "HSE06 single point of the host alone in the perfect supercell, with a search for lower electronic states, in our DFT code (576 atoms): 38 s on one H100.", "dielectric-dependent r²SCAN hybrid single point of the defect in the perfect supercell, with a search for lower electronic states, in our DFT code (576 atoms): 48 s on one H100.", "dielectric-dependent r²SCAN hybrid single point of the host alone in the perfect supercell, with a search for lower electronic states, in our DFT code (576 atoms): 47 s on one H100."]}